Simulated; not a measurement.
{"formula": "In2Ga7", "space_group": "P-31m", "property": "relaxed structure and formation energy", "method": {"name": "r²SCAN", "program": "dft", "known_error": "On alloys and other crystals with few anions or none in our tests, it missed measured formation enthalpies by 0.05 eV per atom and volumes by 1.5% on average. Its competing phases and elements may have used any of our builds. Put on one zero, their energies agreed within 0.13 meV per atom in nine of ten, but about one magnetic run in fifty ended in another state."}, "notes": ["The hull is built from a list of measured and predicted phases of these elements, in the same method. Most of those were relaxed by a learned potential and then loosely by DFT, which in a few left the potential's cell as it was.", "The states at the Fermi level are averaged over about 0.1 eV.", "A label such as Ga1 counts that element's sites, in the structure's order.", "The formation energy is relative to tetragonal In and α-Ga.", "Our list of phases has no other structure of this formula, so none was compared."], "caution": "Some of these results are doubtful; see the notes after them.", "values": {"formation_energy_eV_per_atom": 0.096, "energy_above_hull_meV_per_atom": 96, "cohesive_energy_eV_per_atom": 2.65, "band_gap_eV": 0.0, "states_at_fermi_level_per_eV_per_atom": 0.36, "unenhanced_sommerfeld_coefficient_mJ_per_K2_per_mol_of_atoms": 0.86, "density_g_per_cm3": 6.46, "volume_Å3_per_atom": 20.5, "magnetic_order": "none", "dimensions_of_bonding": 3, "is_polar": false, "nearest_neighbours_Å": {"Ga–Ga": 2.63, "In–Ga": 2.88}, "neighbours": {"In": "9 Ga (6 at 2.88 and 3 at 3.50 Å) and 3 In at 3.50 Å [distorted cuboctahedron]", "Ga1": "6 Ga at 2.78 Å and 6 In at 3.50 Å [distorted cuboctahedron]", "Ga2": "4 Ga (2 at 2.63, 1 at 2.78 and 1 at 2.84 Å) and 2 In at 2.88 Å"}, "lowest_mixture_of_other_formulas": [{"formula": "Ga", "share_of_atoms": 0.778}, {"formula": "In", "share_of_atoms": 0.222}], "energy_above_that_mixture_meV_per_atom": 96}, "structure": {"cell": {"a": 6.071, "c": 5.782}, "sites": [["In", "2c", "1/3", "2/3", 0], ["Ga", "1a", 0, 0, 0], ["Ga", "6k", 0.3184, 0, 0.3457]], "relaxed_in": "r²SCAN", "before_relaxation": {"source": "a calculated one from the Alexandria database", "space_group": "P-31m", "cell": {"a": 5.406, "c": 7.452}, "sites": [["In", "2c", "1/3", "2/3", 0], ["Ga", "1a", 0, 0, 0], ["Ga", "6k", 0.328, 0, 0.3502]]}}, "notes_on_the_results": {"notes": ["DFT reaches this structure both by itself and after a learned potential has taken the relaxation's first steps. No distortion of lower symmetry was looked for, except any that an order of spins or orbitals brings, so the crystal may be unstable against one.", "The crystal's relaxation moved far from the starting structure.", "No moments survive from a start with parallel spins."]}, "run_times": {"relaxation_and_ground_state": ["The learned potential PET-MAD, first guess at the structure, which DFT may not use (9 atoms): 13 s on 4 vCPUs (AMD EPYC).", "r²SCAN single point, 5 runs (9 atoms): from 8 s (4×4×4 k-mesh, spin-polarised) to 14 s (576 k-points) on 4 vCPUs (AMD EPYC), summing to 53 s.", "r²SCAN relaxation, 2 runs (9 atoms, 5 steps): 9 s (252 k-points) and 13 s (576 k-points) on 16 vCPUs (AMD EPYC).", "r²SCAN relaxation, 2 runs (9 atoms): 13 s (96 k-points, 7 steps) and 16 s (81 k-points, 8 steps) on 4 vCPUs (AMD EPYC).", "r²SCAN single point with band energies (9 atoms, 7×7×7 k-mesh, bands at 138 k-points): 8 s on 16 vCPUs (AMD EPYC).", "Together these used 14 vCPU-minutes."]}}